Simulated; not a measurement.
{"formula": "Ac3GeSe2", "space_group": "Immm", "property": "plasma frequency and Fermi velocity", "method": {"name": "r²SCAN+rVV10", "program": "The DFT code and BoltzTraP2 26.3.1", "known_error": "In our tests on 28 metals, its plasma frequencies missed the measured ones by 13% in the median and were mostly too high, most of all in the magnets Fe and FeSn, at 1.7 and 2.6 times the measured."}, "notes": ["BoltzTraP2 interpolated the bands from 192 irreducible k-points. The sums over the Fermi surface are at 300 K, without spin–orbit coupling. The plasma frequency is Drude's, unscreened. All electrons are taken to have one mean free path λ, which isn't calculated. Correlations that make electrons heavier are left out."], "values": {"plasma_frequency_eV": 3.41, "rms_fermi_velocity_1e5_m_per_s": 6.89, "resistivity_times_mean_free_path_1e-16_ohm_m2": 29.7, "lowest_plasma_frequency_eV": 3.11, "highest_plasma_frequency_eV": 3.63, "resistivity_times_mean_free_path_along_best_axis_1e-16_ohm_m2": 27.2, "resistivity_times_mean_free_path_along_worst_axis_1e-16_ohm_m2": 34.0}, "structure": {"cell": {"a": 4.541, "b": 6.365, "c": 13.533}, "sites": [["Ac", "2a", 0, 0, 0], ["Ac", "4i", 0, 0, 0.3396], ["Ge", "2d", 0.5, 0, 0.5], ["Se", "4j", 0.5, 0, 0.1675]], "relaxed_in": "r²SCAN+rVV10", "starting_structure": "a calculated one from the Alexandria database"}, "ground_state": {"method": "r²SCAN+rVV10", "program": "dft", "energy_above_hull_meV_per_atom": 0, "magnetic_order": "none"}, "notes_on_the_results": {"notes": ["The plasma frequency is 3.63 eV along b, 3.48 along c and 3.11 along a, with a root mean square of 3.41. On their own k-mesh, these sums have 0.31 states per eV and atom at the Fermi level.", "The resistivity times λ is 27.2 × 10⁻¹⁶ Ω m² along b, 28.7 along c and 34.0 along a, with a harmonic mean of 29.7."]}, "run_times": {"this_property": ["r²SCAN+rVV10 single point with band energies (6 atoms, 240 k-points, bands at 77 k-points): 58 s on 4 vCPUs (Intel Xeon).", "r²SCAN+rVV10 single point with band energies, 2 runs (6 atoms, 240 k-points): 20 s (bands at 192 k-points) and 23 s (bands at 320 k-points) on 16 vCPUs (Intel Xeon).", "BoltzTraP2, band interpolation and Boltzmann transport, 2 runs (6 atoms, 3 bands): 5 s (77 irreducible k-points) and 6 s (192 irreducible k-points) on 4 vCPUs (Intel Xeon).", "Together these used 16 vCPU-minutes."]}}